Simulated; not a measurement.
{"formula": "K2CoBr2Cl4", "space_group": "C2/m", "property": "Bader charges", "method": {"name": "r²SCAN+U+rVV10 (U = 2.3 eV on Co), with Bader's analysis of the density", "program": "our DFT code", "known_error": "In our tests on over 100 crystals, our DFT code's and VASP's mean charges of an element differed by 0.01 e in the median, and by about 0.3 e at most, in perchlorates, where our DFT code's match a calculation with all the electrons."}, "notes": ["A Bader charge is not an oxidation state: in a salt it's usually smaller, and in an alloy it also counts how the atoms share the space.", "Our own script averages the atoms' charges, and gives any maximum of the density on a bond between two like atoms of a non-metal or metalloid to those atoms.", "Electrons between the atoms, as in an electride, count as an atom's unless the density has a maximum there.", "The remaining notes are on the crystal's structure and ground state.", "r²SCAN+U+rVV10 can choose the wrong magnetic order, or give one to a crystal that really has none.", "With a U, an order of the d orbitals can distort a crystal far more than it really does."], "caution": "The crystal's structure or ground state is in some doubt; see the notes after the results.", "structure": {"cell": {"a": 11.647, "b": 6.972, "c": 6.959, "beta": 126.32}, "sites": [["K", "4i", 0.2495, 0, 0.751], ["Co", "2a", 0, 0, 0], ["Br", "4i", 0.2612, 0, 0.2654], ["Cl", "8j", 0.0009, 0.2311, 0.7714]], "relaxed_in": "r²SCAN+U+rVV10 (U = 2.3 eV on Co)", "starting_structure": "a calculated one from the Alexandria database"}, "values": {"mean_charges_e": {"K": 0.88, "Co": 1.22, "Br": -0.4, "Cl": -0.54}, "mean_basin_volumes_Å3": {"K": 20.8, "Co": 9.0, "Br": 32.2, "Cl": 28.2}}, "ground_state": {"method": "r²SCAN+U+rVV10", "program": "our DFT code", "energy_above_hull_meV_per_atom": 144, "magnetic_order": "ferromagnetic", "kind_of_order_is_decided_in_this_method": false}, "notes_on_the_results": {"notes": ["The remaining notes are on the crystal's structure and ground state.", "The crystal's structure is within 0.1 Å of space group I4/mmm.", "The crystal's relaxation began in space group I4/mmm with 9 atoms in the primitive cell, and didn't keep that symmetry.", "The magnetic order is undecided, since the lowest states are too close to rank with confidence.", "The gap depends on the order: in r²SCAN+U+rVV10 and on the same k-points, another state, with opposed spins and no net moment, has a gap of 0.26 eV.", "The crystal comes out as a metal with its U, which suits insulators: a U favours moments, and an order of charges or orbitals that would open a gap can be missed."]}, "run_times": {"this_property": ["Our DFT code, r²SCAN+U+rVV10 single point with Bader charges (9 atoms, 420 k-points, spin-polarised): 4.3 min on 16 vCPUs (Intel Xeon)."]}}